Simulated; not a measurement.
{"formula": "ZrPt9Sb2", "space_group": "P4/mmm", "property": "Mössbauer parameters", "of": {"nucleus": "121Sb"}, "method": {"name": "r²SCAN", "program": "dft", "known_error": "In our tests its isomer shifts missed 16 measured ones by 0.5 mm/s on average, and its quadrupole couplings missed 83 measured ones of various elements, three of them Sb's, by 10% in the median."}, "notes": ["The parameters are for atoms at rest. Velocities are for the γ ray of 37.13 keV. The coupling is eQVzz, for the ground level's tabulated quadrupole moment Q of −543 mb (Stone, IAEA, INDC(NDS)-0833, 2021).", "The isomer shift is against InSb, from the density at the nucleus by a straight line that is fitted to the measured shifts of 16 sites. In our tests that line put InSb itself at +0.47 mm/s, and not at zero. How well it ranks similar crystals hasn't been tested.", "Spin–orbit coupling is left out, which can move the gradients at and beside Pt and Sb. In our tests it moved some heavy elements' by next to nothing, and Bi's in Bi₂Se₃ by over half."], "structure": {"cell": {"a": 3.957, "c": 12.891}, "sites": [["Zr", "1a", 0, 0, 0], ["Pt", "1c", 0.5, 0.5, 0], ["Pt", "2e", 0, 0.5, 0.5], ["Pt", "2h", 0.5, 0.5, 0.3087], ["Pt", "4i", 0, 0.5, 0.1542], ["Sb", "2g", 0, 0, 0.3451]], "relaxed_in": "r²SCAN", "starting_structure": "a calculated one from the Alexandria database"}, "values": {"sites": {"Sb": {"isomer_shift_mm_per_s": 0.34, "quadrupole_coupling_mm_per_s": 0.79, "Vzz_1e21_V_per_m2": -1.8, "asymmetry": 0, "Vzz_axis": "along c"}}}, "ground_state": {"method": "r²SCAN", "program": "dft", "energy_above_hull_meV_per_atom": 102, "magnetic_order": "none"}, "notes_on_the_results": {"notes": ["By Löwdin's projections, Sb's valence shell holds 1.69 s and 3.20 p electrons, of which the p orbital along the axis of Vzz holds 1.10 electrons, and the two across it 1.05 each on average. These counts move charge from anions to cations, so they compare only between sites with like neighbours, and to about 0.03 electron. In our tests an imbalance of under 0.2 electron followed the gradient poorly. In a few test crystals an s electron was worth about −19 mm/s of shift, and a p electron +1."]}, "run_times": {"this_property": ["r²SCAN single point with electric field gradients (12 atoms, 972 k-points): 9 s on 16 vCPUs (AMD EPYC).", "r²SCAN single point with electric field gradients (12 atoms, 486 k-points): 16 s on 4 vCPUs (AMD EPYC).", "r²SCAN single point (12 atoms, 486 k-points): 34 s on 4 vCPUs (Intel Xeon).", "Together these used 5.7 vCPU-minutes."]}}